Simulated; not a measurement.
{"material": "amorphous Ge₇₃Ga₁₈Ta₉ oxide", "nominal_atomic_percent": {"Ga": 6.09, "Ge": 24.7, "O": 66.16, "Ta": 3.05}, "how_its_cells_were_made": "The learned potential PET-MAD-S 1.6 cooled 6 melts of about 100 atoms (starting temperature 3200 to 3600 K) at 71 to 79 K/ps, with its pressure corrected to DFT's, to 45% of their starting temperature, and then to 300 K in a few ps. VASP, in r²SCAN+rVV10 without spin, then relaxed each glass's atoms and volume at 0 K. Springs kept the hot anions from pairing. So fast a quench leaves more disorder than a real glass has, and the composition may really crystallise or unmix.", "cell": "Number 4 of 6. One cell's values scatter about the glass's.", "atoms_in_the_cell": {"Ga": 5, "Ge": 25, "O": 65, "Ta": 3}, "structure": {"method": "A learned potential's quench, last relaxed in r²SCAN+rVV10 by our DFT code.", "cubic_cell_side_angstrom": 11.61, "positions_angstrom": {"Ga": [[5.21, 1.39, 3.76], [0.93, 6.97, 10.24], [5.17, 9.05, 0.7], [0.3, 11.31, 3.94], [7.06, 1.21, 0.82]], "Ge": [[1.5, 4.19, 11.47], [2.76, 0.37, 5.72], [3.75, 2.59, 7.45], [6.36, 4.08, 11.57], [10.1, 4.85, 9.58], [9.23, 11.01, 8.79], [8.46, 4.23, 6.87], [6.4, 6.85, 4.45], [2.13, 9.61, 1.88], [11.43, 7.84, 1.47], [4.58, 8.29, 6.4], [8.93, 5.21, 3.87], [2.06, 1.41, 9.82], [3.81, 3.58, 1.73], [10.11, 0.21, 1.26], [2.36, 9.59, 8.04], [5.79, 4.16, 8.26], [6.83, 1.73, 6.49], [5.19, 6.31, 1.66], [10.5, 1.81, 10.39], [10.14, 4.82, 0.95], [4.79, 11.52, 10.43], [4.38, 9.96, 3.85], [6.33, 10.55, 7.88], [7.18, 10.57, 2.6]], "O": [[4.04, 4.26, 7.97], [1.83, 3.13, 10.12], [9.35, 4.28, 2.43], [9.17, 5.11, 11.1], [11.37, 5.98, 9.32], [8.37, 0.01, 1.42], [4.17, 5.14, 2.44], [1.89, 10.88, 9.23], [1.77, 10.48, 3.3], [6.07, 10.08, 3.95], [3.57, 1.99, 5.84], [6.47, 4.4, 9.81], [6.79, 9.5, 1.29], [10.49, 3.15, 9.31], [1.51, 8.0, 1.96], [3.45, 0.99, 10.77], [1.49, 8.58, 9.5], [4.45, 9.92, 10.93], [5.29, 6.79, 5.81], [10.11, 1.79, 0.46], [11.56, 8.26, 11.34], [11.14, 6.15, 1.44], [3.91, 9.66, 2.14], [8.58, 10.18, 3.6], [10.93, 0.52, 2.72], [6.36, 2.19, 4.91], [10.67, 10.66, 0.08], [4.02, 2.33, 2.85], [8.27, 2.48, 7.11], [3.97, 0.02, 4.37], [6.0, 9.11, 6.99], [7.71, 10.18, 8.92], [9.35, 4.41, 5.39], [6.23, 0.67, 10.95], [7.68, 8.0, 4.68], [6.75, 4.75, 6.94], [7.51, 2.93, 0.53], [1.99, 5.82, 11.14], [4.53, 7.38, 0.49], [2.5, 1.63, 8.12], [7.18, 5.33, 4.02], [3.2, 10.74, 6.85], [1.09, 0.54, 5.37], [9.2, 0.81, 9.74], [5.01, 11.33, 8.68], [10.67, 9.94, 8.99], [3.47, 8.23, 7.75], [0.4, 0.8, 10.22], [9.78, 8.31, 6.22], [9.78, 6.72, 3.81], [9.08, 5.14, 8.19], [10.89, 10.03, 4.84], [6.23, 0.56, 2.42], [3.71, 8.82, 4.95], [5.6, 2.34, 7.77], [9.68, 11.24, 7.09], [4.72, 3.49, 0.21], [0.96, 9.26, 7.0], [11.39, 3.9, 0.12], [2.13, 3.53, 1.33], [10.42, 8.82, 2.46], [6.58, 5.54, 0.89], [6.87, 0.02, 6.62], [5.59, 7.38, 2.99], [1.74, 10.33, 0.35]], "Ta": [[0.52, 10.1, 10.51], [10.8, 9.73, 6.73], [9.42, 8.59, 4.21]]}}, "density": {"method": "The volume that VASP's r²SCAN+rVV10 gave after the learned potential's quench.", "known_error": "It was 4% from the measured density (root mean square) in 45 oxide glasses and dense films.", "g_per_cm3": 3.98}, "thermal_conductivity": {"method": "Calculated by the harmonic theory of Allen and Feldman, in r²SCAN+rVV10 without spin, by our plane-wave PAW DFT code. That relaxed the cell's atoms again at its volume, to 0.003 eV/Å, and found its force constants by perturbation theory, at 500 eV and Γ. They were interpolated to 4×4×4 wavevectors, with the long-ranged forces of the Born charges. A mode's diffusivity sums its couplings to the others by the heat flux, and we gave that sum's delta function a Gaussian's standard deviation of 1.1 meV, which is four spacings of the lower half of the modes. The modes have Bose–Einstein statistics, and the structure is frozen at every temperature. Anharmonicity, the long free paths of sound waves, any electrons' heat and a film's interfaces are left out.", "known_error": "It usually reads low, and it failed its check on films. For about 55 bulk oxide glasses at room temperature, it gave a median 0.8 of the measured value, and 0.65 to 1.1 for eight in ten. About a quarter of those were measured as diffusivities, which we multiplied by our own heat capacities. For 19 oxide and nitride films the median was 0.8 too, but that range was 0.5 to 1.6, and it predicted the changes between one laboratory's films no better than assuming none. In–Zn and In–Ga–Zn oxides read 0.45 to 0.75, and no oxide of Hf or Zr could be checked. Other temperatures are nearly unchecked, and the cold values can be much lower still, as Si₃N₄'s was at 100 K.", "cautions": ["Some of these results are doubtful; see the notes after them."], "at_300_k_w_per_m_k": 0.538, "along_x_y_and_z_at_300_k_w_per_m_k": [0.529, 0.479, 0.606], "by_temperature_w_per_m_k": {"100 K": 0.342, "150 K": 0.426, "200 K": 0.477, "250 K": 0.512, "300 K": 0.538, "400 K": 0.573, "500 K": 0.594, "600 K": 0.607}, "notes_on_the_results": {"cautions": ["In this cell, some interpolated modes away from Γ are imaginary, and are left out."]}}, "dielectric_response": {"method": "Perturbation theory in r²SCAN+rVV10 by our DFT code, on a shifted 2×2×2 mesh, with the ions' part from the harmonic modes at Γ. One soft mode can dominate that part in a cell.", "known_error": "These weren't themselves checked against measurements. In 356 oxide cells both constants were a median 2% above those of a method in VASP, whose static constant erred by about 25% against measured oxides. That one was 1.6 to 1.8 times too high for five of nine films with much La or Zr, and only 0.4 to 0.6 of the four highest measured constants, those of Nb₂O₅, SrTa₂O₆, LaLuO₃ and a bismuth borate.", "electronic_dielectric_constant": 2.77, "static_dielectric_constant": 6.6, "mean_born_charges_e": {"Ga": 2.83, "Ge": 3.33, "O": -1.73, "Ta": 5.14}}, "run_times": ["r²SCAN+rVV10 relaxation, perturbation theory with a field and Allen–Feldman sums in our DFT code (98 atoms): 931 s on 16 vCPUs (AMD EPYC)."]}